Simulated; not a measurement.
{"formula": "ScSnSe3", "space_group": "Cmc2_1", "property": "Seebeck coefficient against doping and temperature", "of": {"carriers": "holes"}, "method": {"name": "Boltzmann equation at a constant relaxation time, on HSE06's bands with spin–orbit coupling, as our own script fitted them to its levels and r²SCAN's", "program": "The DFT code and BoltzTraP2 26.3.1", "known_error": "In our tests on five undoped semimetals at 300 K, it had the wrong sign in two, and missed the measured coefficients by 8 to 79 μV/K, while it gave another, Fe₂VAl, a false gap of about 1 eV. In later tests with the DFT code on ScAs and WSi₂, whose bands overlap by over 1 eV, it had the right signs, and missed their small coefficients by up to 7 μV/K. Our only test on a doped crystal whose bands overlap by over 0.1 eV in r²SCAN was Cu₃SbSe₄, which is really a semiconductor, and there it missed measured coefficients by up to 370 μV/K. Our checks add no k-points between the lines that a note describes, so a value can occasionally be off by several times what they show, above all where many bands cross near an edge, as in a supercell."}, "notes": ["Each mass is that of one parabolic band with as many holes and the same conductivity or Seebeck coefficient. Those are of the holes alone, and count the undoped crystal's own among them. The Seebeck mass is null where no such band was found.", "While one sign of carrier conducts, the coefficient depends on how the relaxation time changes with energy, and not on its length. The second set of values has scattering in proportion to the density of states, which in doped crystals missed measurements by more, nearly always falling short, and sometimes had the wrong sign. Among undoped semimetals it had the measured sign in CoSi, NbP, NbAs, TaAs and ScAs, but on r²SCAN's bands not in Fe₂VAl.", "Doping only moves the Fermi level in the static crystal's bands, which is crude at 10²¹ per cm³. Phonon drag and polarons are left out, and whether the crystal can be so doped or so heated isn't calculated."], "caution": "Some of these results are doubtful; see the notes after them.", "structure": {"cell": {"a": 3.895, "b": 19.248, "c": 6.895}, "sites": [["Sc", "4a", 0, 0.1676, 0], ["Sn", "4a", 0, 0.3553, 0.0091], ["Se", "4a", 0, 0.0778, 0.6941], ["Se", "4a", 0, 0.2522, 0.3225], ["Se", "4a", 0, 0.4088, 0.6537]], "relaxed_in": "r²SCAN+rVV10", "starting_structure": "a calculated one from the Alexandria database"}, "values": {"net_doping_per_cm3": [1e+18, 1e+19, 1e+20, 1e+21], "seebeck_coefficient_microvolt_per_K": {"300 K": [2, 2, 2, -1], "600 K": [4, 4, 3, -2], "900 K": [4, 4, 3, -3]}, "seebeck_coefficient_with_scattering_by_density_of_states_microvolt_per_K": {"300 K": [-3, -3, -3, -10], "600 K": [-5, -5, -6, -20], "900 K": [-7, -7, -9, -26]}, "seebeck_coefficient_by_axis_microvolt_per_K": {"a": {"300 K": [2, 2, 2, -1], "600 K": [4, 4, 4, -2], "900 K": [5, 5, 4, -4]}, "b": {"300 K": [null, null, null, null], "600 K": [null, null, null, null], "900 K": [null, null, null, null]}, "c": {"300 K": [2, 2, 2, -1], "600 K": [3, 3, 3, -2], "900 K": [3, 3, 3, -4]}}, "conductivity_over_relaxation_time_1e18_per_ohm_m_s": {"300 K": [140, 140, 140, 150], "600 K": [140, 140, 140, 140], "900 K": [140, 140, 140, 140]}, "conductivity_over_relaxation_time_by_axis_1e18_per_ohm_m_s": {"a": {"300 K": [140, 140, 140, 140], "600 K": [140, 140, 140, 140], "900 K": [140, 140, 140, 140]}, "b": {"300 K": [null, null, null, null], "600 K": [null, null, null, null], "900 K": [null, null, null, null]}, "c": {"300 K": [280, 280, 280, 290], "600 K": [280, 280, 280, 280], "900 K": [280, 280, 280, 280]}}, "undoped_seebeck_coefficient_microvolt_per_K": {"300 K": 2, "600 K": 4, "900 K": 4}, "undoped_seebeck_coefficient_with_scattering_by_density_of_states_microvolt_per_K": {"300 K": -3, "600 K": -5, "900 K": -6}, "undoped_seebeck_coefficient_by_axis_microvolt_per_K": {"a": {"300 K": 2, "600 K": 4, "900 K": 5}, "b": {"300 K": null, "600 K": null, "900 K": null}, "c": {"300 K": 2, "600 K": 3, "900 K": 3}}, "undoped_conductivity_over_relaxation_time_1e18_per_ohm_m_s": {"300 K": 140, "600 K": 140, "900 K": 140}, "undoped_conductivity_over_relaxation_time_by_axis_1e18_per_ohm_m_s": {"a": {"300 K": 140, "600 K": 140, "900 K": 140}, "b": {"300 K": null, "600 K": null, "900 K": null}, "c": {"300 K": 280, "600 K": 280, "900 K": 280}}, "undoped_carriers_of_each_sign_per_cm3": {"300 K": 1.7e+21, "600 K": 1.7e+21, "900 K": 1.7e+21}, "fermi_level_below_the_valence_band_top_eV": {"300 K": [0.77, 0.77, 0.78, 0.92], "600 K": [0.77, 0.77, 0.78, 0.92], "900 K": [0.76, 0.76, 0.78, 0.91]}, "conductivity_mass_in_electron_masses": {"300 K": [0.63, 0.63, 0.65, 0.8], "600 K": [0.65, 0.65, 0.66, 0.82], "900 K": [0.67, 0.67, 0.68, 0.85]}, "seebeck_mass_in_electron_masses": {"300 K": [0.35, 0.35, 0.34, null], "600 K": [0.35, 0.35, 0.33, 0.15], "900 K": [0.33, 0.33, 0.32, 0.14]}, "highest_power_factor_over_relaxation_time_1e10_W_per_m_K2_s": {"300 K": 0.058, "600 K": 0.18, "900 K": 0.23}, "doping_at_that_power_factor_per_cm3": {"300 K": 1e+17, "600 K": 1e+17, "900 K": 1e+17}, "seebeck_coefficient_at_that_power_factor_microvolt_per_K": {"300 K": 2, "600 K": 4, "900 K": 4}, "overlap_of_these_bands_eV": 1.85}, "ground_state": {"method": "r²SCAN+rVV10", "program": "dft", "energy_above_hull_meV_per_atom": 76, "magnetic_order": "none"}, "notes_on_the_results": {"notes": ["The bands are r²SCAN's, corrected by a fit to HSE06's own levels at 42 k-points. Near the edges the fit misses a point that is left out of it by about 4 meV, on average.", "The bands have an overlap of 1.85 eV, against an overlap of 1.60 eV in r²SCAN with spin–orbit coupling. A narrow gap or an overlap can change much with the method, and these results with it.", "Within 0.3 eV of their top, the valence bands have maxima at the zone-boundary point k = (0, 0, 0.5) (one valley). Here k is in the reciprocal axes of the conventional cell. Valleys with a barrier of under 15 meV between them count as one. Where two bands cross, the interpolation can make the crossing look like a valley.", "The sums count the calculated bands' states within 1.2 eV of the band edges, with BoltzTraP2's limit on the Fermi function's argument (fd._FD_XMAX) set to 60. For the second set, our script finds the mean squared velocity at each energy in bins of 0.005 meV, on up to eight randomly shifted k-meshes.", "BoltzTraP2 interpolated the bands from 1,733 k-points that symmetry leaves distinct, and misses further points in and around the overlap by about 2 meV. The crystal's lattice planes lie up to 9.6 Å apart, so each k-point near a band edge was put on a line of 16 across the zone, at right angles to those planes. As a check, the sums were repeated with lines of half as many, and with a Fourier series that is smoother from one line to the next, and on a coarser mesh of the interpolated bands, each time with other random shifts. That changes the given tables of Seebeck coefficients and conductivities by 1% or less, with a coefficient's size taken as at least 86 μV/K and at most 500. The values along an axis are null wherever it conducts under 2% as well as the best, since the fit's errors of a few meV can exceed the bands' own dispersion along it.", "If the real crystal has a gap, even HSE06 may leave it too narrow or closed, since the structure was relaxed without one, which can move the bonds that set it.", "The undoped crystal's own electrons and holes change the coefficient by 10 μV/K or more up to 10²¹ per cm³ at 300 K, up to 10²¹ at 600 K and up to 10²¹ at 900 K, and the second set's often at heavier doping and lower temperature too. Those values, of which some even have their sign reversed, hang on the overlap, and on giving electrons and holes the same relaxation time.", "The undoped values hang on the overlap, and the coefficient above all on the assumption that electrons and holes have the same relaxation time. At 300, 600 and 900 K the two sets disagree even in its sign, so the bands alone don't settle it.", "The values without an axis are for grains of all orientations side by side. It can conduct under 5% as well along b as it does at best, so the coefficient there is of little use, and a few carriers of the other sign can set it.", "The highest power factor is sought among the dopings of 10¹⁷ to 10²¹ per cm³ that give the coefficient the carriers' own sign, and leave the Fermi level within 0.5 eV of the overlap. At 300, 600 and 900 K it is still rising at one of those limits. At 300, 600 and 900 K its coefficient is under 100 μV/K in size, so the carriers' own conduction of heat would leave a poor thermoelectric."]}, "run_times": {"this_property": ["r²SCAN single point, 2 runs (10 atoms): 10 s (36 k-points) and 42 s (360 k-points) on 4 vCPUs (AMD EPYC).", "r²SCAN single point with band energies (10 atoms, 200 k-points, bands at 168 k-points): 22 s on 16 vCPUs (AMD EPYC).", "r²SCAN+SOC single point with band energies, 13 runs (10 atoms, 240 k-points): from 21 s (bands at 12 k-points) to 2.1 min (bands at 86 k-points) on 16 vCPUs, summing to 20 min.", "Gaussian-process model of a hybrid's correction to the bands, 3 runs: 1 to 2 s each on 4 vCPUs (Intel Xeon), summing to 4 s.", "HSE06+SOC single point with band energies, 4 runs (10 atoms, 36 k-points, light settings): from 1.9 min (bands at 6 k-points) to 3.5 min (bands at 9 k-points) on 32 vCPUs, summing to 11 min.", "r²SCAN+SOC single point with band energies, 10 runs (10 atoms, 240 k-points): from 72 s to 4.4 min (both of those: bands at 101 k-points) on 16 vCPUs (Intel Xeon), summing to 35 min.", "BoltzTraP2, band interpolation and Boltzmann transport, 4 runs (10 atoms, 26 bands): from 77 s (1,085 irreducible k-points) to 2.8 min (1,733 irreducible k-points) on 4 vCPUs, summing to 7.0 min.", "BoltzTraP2, band interpolation and search for valleys (10 atoms, 26 bands, 726 irreducible k-points): 18 s on 4 vCPUs (AMD EPYC).", "Together these used 21 vCPU-hours."]}}